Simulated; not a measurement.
{"formula": "Cu3PSe4", "space_group": "I-42m", "property": "band gap under pressure", "method": {"name": "r²SCAN, from cells of slightly less and more volume with the shape and atoms relaxed, at 0 K", "program": "dft", "known_error": "In our tests of r²SCAN on nine mostly stiff crystals without moments, the gap's dE/d ln V was on average 1.0 eV from the measured one and its dE/dP 7 meV per GPa, though a soft crystal's error per GPa can be many times that."}, "notes": ["The remaining notes are on the crystal's structure and ground state.", "r²SCAN puts Cu's and Ag's filled d levels too high, so such a compound's gap is typically 0.6 to 1.1 eV too narrow, and can close."], "caution": "Some of these results are doubtful; see the notes after them.", "values": {"gap_slope_with_pressure_meV_per_GPa": null, "gap_slope_with_log_volume_eV": null, "least_direct_gap_slope_with_log_volume_eV": -3.24, "hydrostatic_bulk_modulus_GPa": 72.3}, "structure": {"cell": {"a": 5.497, "c": 10.826}, "sites": [["Cu", "2a", 0, 0, 0], ["Cu", "4d", 0, 0.5, 0.25], ["P", "2b", 0, 0, 0.5], ["Se", "8i", 0.239, 0.239, 0.3767]], "relaxed_in": "r²SCAN", "starting_structure": "a calculated one from the Open Quantum Materials Database"}, "ground_state": {"method": "r²SCAN", "program": "dft", "energy_above_hull_meV_per_atom": 0, "band_gap_eV": 0.28, "magnetic_order": "none"}, "notes_on_the_results": {"notes": ["With 1% less and more volume (steps of 0.01 in ln V), and the shape and atoms relaxed, the pressure changes by +0.74 and −0.71 GPa, which is a bulk modulus of 72.3 GPa. Each 1% of volume changes a by 0.34% and c by 0.33%.", "The r²SCAN gap changes by +13 meV when squeezed and by −27 meV when stretched. Those make no single slope, as the bottom of the conduction bands moves to another k-point when stretched. The squeezed side alone gives a dE/d ln V of −1.29 eV and the stretched side −2.74, and neither counts as a result.", "The least direct gap changes by +32 meV when squeezed and by −33 meV when stretched, so its dE/d ln V is −3.24 eV and its dE/dP is 44.8 meV per GPa."]}, "run_times": {"this_property": ["r²SCAN relaxation in a fixed cell, 5 runs (8 atoms, 245 k-points): from 14 s (1 step) to 35 s (3 steps) on 4 vCPUs (AMD EPYC), summing to 2.0 min.", "r²SCAN single point with band energies, 3 runs (8 atoms, 147 k-points, bands at 90 k-points): 24 to 26 s each on 4 vCPUs (AMD EPYC), summing to 74 s.", "Together these used 13 vCPU-minutes."]}}